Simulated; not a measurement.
{"material": "β-Al₀.₇₅Ga₁.₂₅O₃/β-Al₁.₅In₀.₂₅Ga₀.₂₅O₃ on β-Al₁.₂₅Ga₀.₇₅O₃(001)", "family": "junctions of β-Ga₂O₃'s alloys", "design": {"substrate": "beta-Al1.25Ga0.75O3", "face": "001", "first": "beta-Al0.75Ga1.25O3", "second": "beta-Al1.5In0.25Ga0.25O3"}, "junction": "β-Al₀.₇₅Ga₁.₂₅O₃/β-Al₁.₅In₀.₂₅Ga₀.₂₅O₃ on β-Al₁.₂₅Ga₀.₇₅O₃(001)", "structure": "β-gallia", "substrate": "β-Al₁.₂₅Ga₀.₇₅O₃", "face": "(001)", "method": {"program": "dft", "version": "0.2.0 for most permittivities and relaxations of superlattices", "settings": "PAW at 520 eV. Each layer is relaxed in r²SCAN as a strained bulk crystal. Its band edges are those of a dielectric-dependent hybrid, which is PBE0 with its share of exact exchange set once to the inverse of the layer's electronic permittivity in r²SCAN. r²SCAN adds the shifts from a finer k-mesh and from spin–orbit coupling. The potentials at the atoms of an r²SCAN superlattice line up the two layers, whose middles are held while the interfaces relax, and the barriers are the mean of its two interfaces'."}, "check_against_measurements": {"summary": "The barrier for electrons was compared with 10 measured junctions of β-(Al,Ga)₂O₃ on β-Ga₂O₃ (Bhuiyan et al., 2020, 2021 and 2023; Wakabayashi et al., 2018), each a valence offset from photoemission plus measured gaps, with up to 52% Al, which was rounded to eighths. Its mean error was 0.07 eV in a value and 0.12 eV in a change between two junctions, but nine of the ten come from one laboratory and are uncertain by 0.15 to 0.2 eV, and four are on (100), which isn't offered here since its calculated value depends by up to 0.2 eV on where the alloy's cell is cut. The barrier for holes, on which the type of alignment rests, failed its check, and the face's effect, alloys with In or more Al, other substrates and the gaps are unchecked.", "properties": {"barrier for electrons": {"bar": "met", "least_change_taken_as_resolved": "0.2 eV"}}, "failed": {"barrier for holes": "an error in a change of 0.133 eV, against a bar of 0.06 and 0.125 for predicting no change"}}, "warnings": "An alloy is one small ordered cell, the interfaces are undoped, and the atoms don't vibrate. Whether a layer could be grown, or would relax its strain, separate or take another structure, is untested.", "definitions": "The barrier for electrons is the second layer's conduction edge less the first's, and that for holes is the first's valence edge less the second's. Of the four methods, the last is the result, and the only one that the check against measurements speaks of. The substrate only sets the lattice in the plane. Strain is positive under tension, against a lattice that in an alloy is interpolated linearly between calculated ones.", "barriers_from_the_first_layer_into_the_second_eV": {"r²SCAN": {"electrons": 0.196, "holes": -0.026}, "HSE06": {"electrons": 0.131, "holes": -0.011}, "dielectric-dependent hybrid": {"electrons": 0.201, "holes": 0.14}, "that hybrid with spin–orbit coupling": {"electrons": 0.202, "holes": 0.14}}, "calculated_alignment": "straddling (type I)", "layers": [{"material": "β-Al₀.₇₅Ga₁.₂₅O₃", "is_an_ordered_model_of_an_alloy": true, "strains_along_the_cell_vectors_in_the_plane_percent": [-0.92, -1.1], "principal_strains_in_the_plane_percent": [-1.1, -0.92], "strain_along_the_growth_percent": 0.48, "mean_bonds_A": {"Al–O": 1.925, "Ga–O": 1.978, "Ga–O in tetrahedra": 1.838}, "electronic_permittivity_r2scan": 3.44, "share_of_exact_exchange": 0.291, "orbitals_of_the_edges_r2scan": {"valence": {"O 2p": 0.986, "Ga 3d": 0.005}, "conduction": {"O 2s": 0.31, "O 2p": 0.053, "Al 3s": 0.126, "Ga 4s": 0.494, "Ga 4p": 0.014}}, "gap_eV": {"r²SCAN": 3.759, "HSE06": 4.898, "dielectric-dependent hybrid": 6.058, "that hybrid with spin–orbit coupling": 6.058}, "structure_before_relaxing_A": {"symbols": ["O", "O", "O", "O", "O", "O", "O", "O", "O", "O", "O", "O", "Al", "Al", "Al", "Ga", "Ga", "Ga", "Ga", "Ga"], "cell": [[11.975, 0.0, 0.0], [0.0, 2.958, 0.0], [-1.386858, 0.0, 5.604031]], "positions": [[1.823321, 0.0, 0.616443], [7.810821, 1.479, 0.616443], [5.583178, 0.0, 1.440236], [11.570678, 1.479, 1.440236], [9.297268, 0.0, 2.448962], [3.309768, 1.479, 2.448962], [1.290874, 0.0, 3.15507], [7.278374, 1.479, 3.15507], [5.004965, 0.0, 4.163795], [-0.982535, 1.479, 4.163795], [8.764822, 0.0, 4.987588], [2.777322, 1.479, 4.987588], [7.468027, 0.0, 1.759666], [1.480527, 1.479, 1.759666], [3.120116, 0.0, 3.844365], [9.107616, 1.479, 3.844365], [10.612944, 0.0, 1.148826], [4.625444, 1.479, 1.148826], [-0.024802, 0.0, 4.455205], [5.962698, 1.479, 4.455205]]}, "structure_after_relaxing_A": {"symbols": ["O", "O", "O", "O", "O", "O", "O", "O", "O", "O", "O", "O", "Al", "Al", "Al", "Ga", "Ga", "Ga", "Ga", "Ga"], "cell": [[11.975, 0.0, 0.0], [0.0, 2.958, 0.0], [-1.400184, 0.0, 5.596529]], "positions": [[1.844265, 0.0, 0.681668], [7.770817, 1.479, 0.645459], [5.60898, 0.0, 1.423476], [11.645598, 1.479, 1.454622], [9.252727, -0.0, 2.41551], [3.287528, 1.479, 2.463123], [1.325484, 0.0, 3.13487], [7.239055, 1.479, 3.100517], [4.928271, -0.0, 4.149099], [-0.978223, 1.479, 4.174523], [8.714094, -0.0, 4.992316], [2.753957, 1.479, 4.926027], [7.428606, -0.0, 1.758846], [1.490356, 1.479, 1.798487], [3.12367, 0.0, 3.806011], [9.108202, 1.479, 3.820696], [10.615791, 0.0, 1.153341], [4.583937, 1.479, 1.113644], [0.046781, 0.0, 4.49353], [5.958263, 1.479, 4.459523]]}}, {"material": "β-Al₁.₅In₀.₂₅Ga₀.₂₅O₃", "is_an_ordered_model_of_an_alloy": true, "strains_along_the_cell_vectors_in_the_plane_percent": [-1.04, -1.04], "principal_strains_in_the_plane_percent": [-1.04, -1.04], "strain_along_the_growth_percent": 0.9, "mean_bonds_A": {"In–O": 2.121, "Al–O": 1.938, "Al–O in tetrahedra": 1.774, "Ga–O in tetrahedra": 1.819}, "electronic_permittivity_r2scan": 3.21, "share_of_exact_exchange": 0.312, "orbitals_of_the_edges_r2scan": {"valence": {"O 2p": 0.978, "Al 3p": 0.013}, "conduction": {"O 2s": 0.276, "O 2p": 0.123, "In 5s": 0.227, "Al 3s": 0.189, "Al 3p": 0.02, "Ga 4s": 0.153, "Ga 4p": 0.007}}, "gap_eV": {"r²SCAN": 3.929, "HSE06": 5.019, "dielectric-dependent hybrid": 6.399, "that hybrid with spin–orbit coupling": 6.4}, "structure_before_relaxing_A": {"symbols": ["O", "O", "O", "O", "O", "O", "O", "O", "O", "O", "O", "O", "In", "Al", "Al", "Al", "Al", "Al", "Al", "Ga"], "cell": [[11.975, 0.0, 0.0], [0.0, 2.958, 0.0], [-1.343761, 0.0, 5.595877]], "positions": [[1.828061, 0.0, 0.615547], [7.815561, 1.479, 0.615547], [5.594253, 0.0, 1.438141], [11.581753, 1.479, 1.438141], [9.316101, 0.0, 2.445398], [3.328601, 1.479, 2.445398], [1.315137, 0.0, 3.150479], [7.302637, 1.479, 3.150479], [5.036985, 0.0, 4.157737], [-0.950515, 1.479, 4.157737], [8.803178, 0.0, 4.980331], [2.815678, 1.479, 4.980331], [7.481559, 0.0, 1.757106], [1.494059, 1.479, 1.757106], [3.14968, 0.0, 3.838772], [9.13718, 1.479, 3.838772], [10.621779, 0.0, 1.147155], [4.634279, 1.479, 1.147155], [0.00946, 0.0, 4.448723], [5.99696, 1.479, 4.448723]]}, "structure_after_relaxing_A": {"symbols": ["O", "O", "O", "O", "O", "O", "O", "O", "O", "O", "O", "O", "In", "Al", "Al", "Al", "Al", "Al", "Al", "Ga"], "cell": [[11.975, 0.0, 0.0], [0.0, 2.958, 0.0], [-1.311598, 0.0, 5.61123]], "positions": [[1.803913, -0.0, 0.630872], [7.92277, 1.479, 0.472902], [5.358006, -0.0, 1.297976], [11.622117, 1.479, 1.468407], [9.517558, 0.0, 2.564718], [3.259671, 1.479, 2.398124], [1.299624, -0.0, 3.15861], [7.424497, 1.479, 3.351045], [4.936496, -0.0, 4.054001], [-0.813456, 1.479, 4.244322], [9.039327, 0.0, 5.081975], [2.796015, 1.479, 4.906126], [7.438386, 0.0, 1.815605], [1.453459, 1.479, 1.781515], [3.097803, -0.0, 3.758143], [9.320928, 1.479, 3.952323], [10.703064, 0.0, 1.205464], [4.433891, 1.479, 1.031826], [0.08999, 0.0, 4.509378], [5.929959, 1.479, 4.428963]]}}], "superlattice": {"thicknesses_A": {"β-Al₀.₇₅Ga₁.₂₅O₃": 14.0, "β-Al₁.₅In₀.₂₅Ga₀.₂₅O₃": 14.0}, "atoms_held": [1, 4, 7, 10, 13, 16, 19, 21, 23, 25, 26, 28, 31, 34, 37, 39, 41, 44, 46, 48, 51, 53, 54, 56, 58, 60, 63, 66, 69, 72, 75, 78, 80, 82, 85, 88, 91, 93, 95, 98], "structure_before_relaxing_A": {"symbols": ["O", "O", "O", "O", "O", "O", "O", "O", "O", "O", "O", "O", "O", "O", "O", "O", "O", "O", "O", "O", "O", "O", "O", "O", "O", "O", "O", "O", "O", "O", "Al", "Al", "Al", "Al", "Al", "Al", "Al", "Al", "Ga", "Ga", "Ga", "Ga", "Ga", "Ga", "Ga", "Ga", "Ga", "Ga", "Ga", "Ga", "O", "O", "O", "O", "O", "O", "O", "O", "O", "O", "O", "O", "O", "O", "O", "O", "O", "O", "O", "O", "O", "O", "O", "O", "O", "O", "O", "O", "O", "O", "In", "In", "Al", "Al", "Al", "Al", "Al", "Al", "Al", "Al", "Al", "Al", "Al", "Al", "Al", "Al", "Al", "Ga", "Ga", "Ga"], "cell": [[11.975, 0.0, 0.0], [0.0, 2.958, 0.0], [5.195545, 0.0, 28.019398]], "positions": [[1.844265, 0.0, 0.681668], [12.419081, 0.0, 6.278197], [11.018897, 0.0, 11.874726], [7.770817, 1.479, 0.645459], [6.370633, 1.479, 6.241988], [4.970449, 1.479, 11.838517], [5.60898, 0.0, 1.423476], [4.208796, 0.0, 7.020005], [2.808612, 0.0, 12.616534], [11.645598, 1.479, 1.454622], [10.245414, 1.479, 7.051151], [8.84523, 1.479, 12.64768], [9.252727, 0.0, 2.41551], [7.852543, 0.0, 8.012039], [6.452359, 0.0, 13.608568], [3.287528, 1.479, 2.463123], [1.887344, 1.479, 8.059652], [12.46216, 1.479, 13.656181], [1.325484, 0.0, 3.13487], [11.9003, 0.0, 8.731399], [7.239055, 1.479, 3.100517], [5.838871, 1.479, 8.697046], [4.928271, 0.0, 4.149099], [3.528087, 0.0, 9.745628], [10.996777, 1.479, 4.174523], [9.596593, 1.479, 9.771052], [8.714094, 0.0, 4.992316], [7.31391, 0.0, 10.588845], [2.753957, 1.479, 4.926027], [13.328773, 1.479, 10.522556], [7.428606, 0.0, 1.758846], [6.028422, 0.0, 7.355375], [4.628238, 0.0, 12.951904], [1.490356, 1.479, 1.798487], [12.065172, 1.479, 7.395016], [10.664988, 1.479, 12.991545], [3.12367, 0.0, 3.806011], [13.698486, 0.0, 9.40254], [9.108202, 1.479, 3.820696], [7.708018, 1.479, 9.417225], [10.615791, 0.0, 1.153341], [9.215607, 0.0, 6.74987], [7.815423, 0.0, 12.346399], [4.583937, 1.479, 1.113644], [3.183753, 1.479, 6.710173], [13.758569, 1.479, 12.306702], [12.021781, 0.0, 4.49353], [10.621597, 0.0, 10.090059], [5.958263, 1.479, 4.459523], [4.558079, 1.479, 10.056052], [9.622654, 0.0, 17.42781], [8.311056, 0.0, 23.03904], [3.766511, 1.479, 17.26984], [14.429913, 1.479, 22.88107], [13.176747, 0.0, 18.094914], [11.865149, 0.0, 23.706144], [7.465858, 1.479, 18.265345], [6.15426, 1.479, 23.876575], [5.361299, 0.0, 19.361656], [16.024701, 0.0, 24.972886], [11.078412, 1.479, 19.195062], [9.766814, 1.479, 24.806292], [10.429963, 0.0, 14.344318], [9.118365, 0.0, 19.955548], [7.806767, 0.0, 25.566778], [4.579836, 1.479, 14.536753], [15.243238, 1.479, 20.147983], [13.93164, 1.479, 25.759213], [14.066835, 0.0, 15.239709], [12.755237, 0.0, 20.850939], [11.443639, 0.0, 26.462169], [8.316883, 1.479, 15.43003], [7.005285, 1.479, 21.04126], [5.693687, 1.479, 26.65249], [6.194666, 0.0, 16.267683], [4.883068, 0.0, 21.878913], [15.54647, 0.0, 27.490143], [11.926354, 1.479, 16.091834], [10.614756, 1.479, 21.703064], [9.303158, 1.479, 27.314294], [15.257127, 0.0, 18.612543], [13.945529, 0.0, 24.223773], [9.2722, 1.479, 18.578453], [7.960602, 1.479, 24.189683], [12.228142, 0.0, 14.943851], [10.916544, 0.0, 20.555081], [9.604946, 0.0, 26.166311], [6.476267, 1.479, 15.138031], [5.164669, 1.479, 20.749261], [15.828071, 1.479, 26.360491], [6.546805, 0.0, 18.002402], [5.235207, 0.0, 23.613632], [12.252632, 1.479, 17.828764], [10.941034, 1.479, 23.439994], [9.220329, 0.0, 15.695086], [7.908731, 0.0, 21.306316], [6.597133, 0.0, 26.917546], [3.085298, 1.479, 15.614671], [13.7487, 1.479, 21.225901], [12.437102, 1.479, 26.837131]]}, "structure_after_relaxing_A": {"symbols": ["O", "O", "O", "O", "O", "O", "O", "O", "O", "O", "O", "O", "O", "O", "O", "O", "O", "O", "O", "O", "O", "O", "O", "O", "O", "O", "O", "O", "O", "O", "Al", "Al", "Al", "Al", "Al", "Al", "Al", "Al", "Ga", "Ga", "Ga", "Ga", "Ga", "Ga", "Ga", "Ga", "Ga", "Ga", "Ga", "Ga", "O", "O", "O", "O", "O", "O", "O", "O", "O", "O", "O", "O", "O", "O", "O", "O", "O", "O", "O", "O", "O", "O", "O", "O", "O", "O", "O", "O", "O", "O", "In", "In", "Al", "Al", "Al", "Al", "Al", "Al", "Al", "Al", "Al", "Al", "Al", "Al", "Al", "Al", "Al", "Ga", "Ga", "Ga"], "cell": [[11.975, 0.0, 0.0], [0.0, 2.958, 0.0], [5.195545, 0.0, 28.019398]], "positions": [[1.812099, 0.0, 0.621904], [12.419081, 0.0, 6.278197], [11.004072, 0.0, 11.889724], [7.7617, 1.479, 0.675123], [6.370633, 1.479, 6.241988], [5.021625, 1.479, 11.861156], [5.607895, 0.0, 1.390577], [4.208796, 0.0, 7.020005], [2.858814, 0.0, 12.6545], [11.644169, 1.479, 1.507394], [10.245414, 1.479, 7.051151], [8.839282, 1.479, 12.636816], [9.250538, 0.0, 2.417169], [7.852543, 0.0, 8.012039], [6.515764, 0.0, 13.710017], [3.282602, 1.479, 2.437925], [1.887344, 1.479, 8.059652], [12.450224, 1.479, 13.651848], [1.33099, 0.0, 3.129631], [11.9003, 0.0, 8.731399], [7.236106, 1.479, 3.107544], [5.838871, 1.479, 8.697046], [4.928073, 0.0, 4.132816], [3.528087, 0.0, 9.745628], [10.994183, 1.479, 4.190449], [9.596593, 1.479, 9.771052], [8.714094, 0.0, 4.992316], [7.311833, 0.0, 10.595509], [2.753957, 1.479, 4.926027], [13.346839, 1.479, 10.539737], [7.422138, 0.0, 1.791249], [6.028422, 0.0, 7.355375], [4.708807, 0.0, 12.99752], [1.489972, 1.479, 1.767055], [12.065172, 1.479, 7.395016], [10.646052, 1.479, 13.007944], [3.11497, 0.0, 3.800317], [13.698486, 0.0, 9.40254], [9.117498, 1.479, 3.826056], [7.708018, 1.479, 9.417225], [10.632929, 0.0, 1.165502], [9.215607, 0.0, 6.74987], [7.806359, 0.0, 12.363208], [4.571815, 1.479, 1.089068], [3.183753, 1.479, 6.710173], [13.786152, 1.479, 12.327551], [12.021781, 0.0, 4.49353], [10.618483, 0.0, 10.102399], [5.958263, 1.479, 4.459523], [4.565387, 1.479, 10.074941], [9.590171, 0.0, 17.411613], [8.311056, 0.0, 23.03904], [3.786414, 1.479, 17.251984], [14.429913, 1.479, 22.88107], [13.176747, 0.0, 18.094914], [11.856195, 0.0, 23.701146], [7.465858, 1.479, 18.265345], [6.15512, 1.479, 23.890215], [5.361299, 0.0, 19.361656], [16.013302, 0.0, 24.950758], [11.078412, 1.479, 19.195062], [9.78074, 1.479, 24.816171], [10.453381, 0.0, 14.371951], [9.118365, 0.0, 19.955548], [7.824564, 0.0, 25.579928], [4.563211, 1.479, 14.345535], [15.243238, 1.479, 20.147983], [13.913296, 1.479, 25.774246], [14.090024, 0.0, 15.305984], [12.755237, 0.0, 20.850939], [11.495775, 0.0, 26.497099], [8.266017, 1.479, 15.37297], [7.005285, 1.479, 21.04126], [5.679364, 1.479, 26.655664], [6.148041, 0.0, 16.242911], [4.883068, 0.0, 21.878913], [15.48209, 0.0, 27.401431], [11.919778, 1.479, 16.121005], [10.614756, 1.479, 21.703064], [9.353867, 1.479, 27.31516], [15.257127, 0.0, 18.612543], [13.91334, 0.0, 24.230065], [9.2722, 1.479, 18.578453], [7.968126, 1.479, 24.199047], [12.263403, 0.0, 15.003172], [10.916544, 0.0, 20.555081], [9.651409, 0.0, 26.174814], [6.397845, 1.479, 15.097749], [5.164669, 1.479, 20.749261], [15.819738, 1.479, 26.299493], [6.536755, 0.0, 17.987582], [5.235207, 0.0, 23.613632], [12.264618, 1.479, 17.841062], [10.941034, 1.479, 23.439994], [9.186302, 0.0, 15.675211], [7.908731, 0.0, 21.306316], [6.599901, 0.0, 26.915931], [3.156126, 1.479, 15.553654], [13.7487, 1.479, 21.225901], [12.475602, 1.479, 26.952129]]}}, "run_times": ["r²SCAN relaxation of a strained layer in the DFT code, 2 runs (20 atoms): 27 to 31 s each on 16 vCPUs (AMD EPYC).", "r²SCAN bands and permittivity of a strained layer in the DFT code, 2 runs (20 atoms): 84 to 119 s each on 16 vCPUs (AMD EPYC, Intel Xeon).", "r²SCAN, HSE06, dielectric-dependent hybrid and spin–orbit levels of a strained layer in the DFT code, 2 runs (20 atoms): 60 to 77 s each on 16 vCPUs (AMD EPYC, Intel Xeon).", "r²SCAN relaxation of the superlattice (100 atoms): 59 s on 16 vCPUs (AMD EPYC)."]}